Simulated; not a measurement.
{"subject": "A step of wet etching: the Ge–H bond of GeH(GeH₃)₂–H, attacked in water by ClO⁻, as an oxidant, with 3 further water molecules", "context": "The cluster is a free molecule that stands for one site of germanium, with no lattice to hold it. The etchant is met in alkaline hypochlorite. Clusters and etchants are crossed systematically, so this needn't be a workable etch, and one step's rate isn't a film's etch rate.", "cluster_smiles": "[GeH3][GeH:1]([GeH3])[H:2]", "etchant_smiles": "[O-:3][Cl:4]", "numbered_atoms": "1 is the centre, 2 leaves it, and 3 or an atom like it attacks, and parts from 4. Protons on N, O, S and halogens are free to move, so the names are of the starting forms.", "total_charge": -1, "method": {"search": "A learned potential (OrbMol-v2), with a correction for the solvent that we fitted to DFT, searched at random for the complexes, intermediates and saddles, with protons passing directly or by way of the other molecules. It kept only paths on which the named etchant breaks the named bond, though a water may bind the centre too, and which leave the cluster's other bonds whole. So an attack by another of the molecules, on another bond or on a capping group may be faster. Most of that search ran on a quicker network that we taught to copy the potential, which then refined the lowest. All structures are closed shells, so no path by way of radicals, or of the solid's own electrons and holes, was searched.", "structures_and_vibrations": "B3LYP-D4 in PySCF, in a C-PCM continuum of water with SMD's radii (but at least 2 Å for metals), then converged the lowest candidates, followed each saddle downhill to both its ends by relaxations in short steps, and gave the vibrations, by differences of its forces. Its basis is def2-SVP on H to F, and def2-TZVP on heavier atoms without the main groups' f functions, with diffuse functions on N, chalcogens and halogens. Every structure, vibration and energy here is from DFT or beyond. ", "energies": "Final energies are single points by PySCF, in the def2-TZVPD basis with density fitting, in SMD's continuum of water at 25 °C, with SMD18's radii for Br and I and at least 2 Å for each metal. Elements past Kr have def2's scalar-relativistic core potentials, and there is no other relativity, no spin–orbit coupling and no counterpoise correction. The second continuum is C-PCM, with 1.2 times the van der Waals radii (1.32 Å for H, and at least 2.4 Å for metals) and no surface tensions. The values in a vacuum are on the same structures. There most ions with two or more negative charges don't bind their last electrons, which only the basis holds in. CCSD(T) is a composite estimate of its basis limit in a vacuum, with ωB97M-V's solvation energy added: Hartree–Fock in quadruple zeta, MP2's correlation extrapolated from triple and quadruple zeta (both by PySCF), and Psi4's DLPNO-CCSD(T) less its local MP2 in triple zeta, with its normal cut-offs, but for a tight one on pairs and looser ones on triples. The bases are jun-cc-pV(n+d)Z for H, B to F and Al to Cl, cc-pwCVnZ for the d block, and aug-cc-pwCVnZ less its highest diffuse shell for the heavier p block, with core potentials from Cu on. The d block's outer cores and the heavier p block's d shells are correlated, and other cores are frozen. On 14 small reactions of ours, the local approximation was 0.014 eV (0.6% of their mean size) from canonical CCSD(T) on average, and at most 0.04 eV (3%), and bound every complex a little too weakly.", "charges_and_bond_orders": "Charges, Wiberg's bond orders (both in intrinsic atomic orbitals) and frontier levels are ωB97M-V's in SMD. Atoms are numbered by their lines in that point's own structure, and angles are in degrees.", "free_energies": "A free energy adds to each method's energy the zero-point and thermal terms of a rigid rotor and harmonic oscillator, with Grimme's free-rotor entropy for soft modes, at 1 mol/L. Each state is the lowest arrangement that was found for it, with no symmetry number or entropy of conformers, so values are for one bond. Changes of conformer and of hydrogen bonds, the moves of protons away from an intermediate's centre or within the reactants' and products' complexes, and a metal's uptake of water are all taken to be fast.", "barriers_and_rates": "The barrier is the largest rise in free energy along the path, from the separate reactants, their complex, or any intermediate that is reached before that rise's top. B3LYP-D4, with estimated thermal terms, judges which minima off the path are so reached. But where such a minimum seemed deep enough to raise the barrier, and its way in lay within about 30 kJ/mol of that top, ωB97M-V at 25 °C settles it for all methods. Every method's barrier is along the path that is lowest by ωB97M-V, which needn't be its own lowest. Rates are Eyring's, with no tunnelling or recrossing. The continuum is that of pure water at 25 °C at every temperature, which is a rough stand-in for a hot or concentrated bath, and its own entropy is counted in the energy. Bringing molecules together costs a gas's entropy here, so a barrier from the separate reactants probably grows too fast with temperature, by roughly 15 kJ/mol in 100 K, and these rates give no reliable activation energy."}, "known_errors": "These calculations missed their check against measurements, in every method. On 31 measured rates of molecules in water, ωB97M-V's barriers are 13 kJ/mol (17%) off on average, which is over a hundredfold in rate. It orders 49 of 53 clearly different pairs of molecules' rates rightly, but its differences are about as far off as the measured ones are large. Against 19 etch rates of Si, Ge and their compounds, each taken as one site's barrier, it's 27 kJ/mol (30%) off, and orders only 16 of 21 clear pairs rightly, so it doesn't predict selectivities. Its 22 activation energies are 30 kJ/mol (51%) too low on average. No molecule tested an oxidation, fluoride's attack on Si, or any bond of Si or Ge but Si–O, and nothing tested HfO₂, ZrO₂, a low-k film or any III–V compound but AlN. For bonds of Ge, ωB97M-V rightly makes SiGe slower than Si in TMAH, but with a barrier 40 kJ/mol (46%) too high. That of Ge in H₂O₂ is 57 (83%) too high, which wrongly makes it slower than Si there, though it really etches far faster. The products' complex is the lowest oxidised form that was found, which may lie further steps beyond the last saddle. The search sought only the transfer of the oxidant's O, and not of its Cl, which may be much faster. In our own tests, three new searches in place of the one, with an earlier and less thorough way of following them up, moved 102 barriers by 4 kJ/mol (6%) on average, 13 of them by over 10, and by at most 26. Converging and vibrating the structures again in a triple-zeta basis on every atom moved 21 smaller cases' barriers by 1.2 kJ/mol (1.4%) on average, and by at most 4. The forces leave out the grid's response. Adding it, on a finer grid, moved 34 structures' free energies by 0.3 kJ/mol on average (0.4% of a typical barrier), and by at most 3.", "separate_reactants": {"about": "The zero of every level is the cluster alone at 1 mol/L, and the etchant together with its waters at 1 mol/L, each in the continuum.", "cluster": {"centre": "Ge2", "centre's_charge": 0.15, "centre's_neighbours": [{"atoms": "Ge2–H7", "group": "H, which leaves", "length_ang": 1.546, "bond_order": 0.97, "charge": -0.08}, {"atoms": "Ge2–Ge1", "group": "GeH₃", "length_ang": 2.437, "bond_order": 0.99, "charge": 0.28, "angle_from_the_leaving_atom": 110}, {"atoms": "Ge2–Ge3", "group": "GeH₃", "length_ang": 2.437, "bond_order": 0.99, "charge": 0.28, "angle_from_the_leaving_atom": 110}, {"atoms": "Ge2–H8", "group": "H", "length_ang": 1.546, "bond_order": 0.97, "charge": -0.08, "angle_from_the_leaving_atom": 107}], "highest_filled_eV": -9.348, "lowest_empty_eV": 1.337}, "etchant_with_its_waters": {"molecules": "OCl⁻ + 3 H₂O", "highest_filled_eV": -9.177, "imaginary_modes_counted_as_real_per_cm": ["35i"]}}, "mechanism": "oxidation in one step", "lowest_path_found": [{"point": "the reactants' complex", "molecules": "Ge₃H₈ + OCl⁻ + 3 H₂O", "free_energy_at_25_C_kJ_per_mol": {"ωB97M-V": 30.7, "PBE0-D3(BJ)": 30.2, "r²SCAN-D4": 30.5, "LC-ωPBE-D3(BJ)": 30.7, "ωB97M-V in C-PCM": 43.1}, "energy_without_thermal_terms_by_ωB97M-V_kJ_per_mol": -25.8, "centre": "Ge2", "centre's_charge": 0.14, "centre's_neighbours": [{"atoms": "Ge2–H4", "group": "H, which leaves", "length_ang": 1.545, "bond_order": 0.96, "charge": -0.08}, {"atoms": "Ge2–Ge1", "group": "GeH₃", "length_ang": 2.435, "bond_order": 1.0, "charge": 0.27, "angle_from_the_leaving_atom": 110}, {"atoms": "Ge2–Ge3", "group": "GeH₃", "length_ang": 2.435, "bond_order": 1.0, "charge": 0.27, "angle_from_the_leaving_atom": 110}, {"atoms": "Ge2–H13", "group": "H", "length_ang": 1.547, "bond_order": 0.97, "charge": -0.08, "angle_from_the_leaving_atom": 107}]}, {"point": "saddle 1", "what": "Between the two ends of its descents, Ge2–O5 forms, H4–O5 forms, Ge2–H4 breaks and O5–Cl6 breaks.", "unstable_mode_per_cm": "642i", "that_mode_mostly_changes": ["H4–O5", "Ge2–H4"], "free_energy_at_25_C_kJ_per_mol": {"ωB97M-V": 128.7, "PBE0-D3(BJ)": 101.3, "r²SCAN-D4": 75.6, "LC-ωPBE-D3(BJ)": 152.3, "ωB97M-V in C-PCM": 136.4}, "energy_without_thermal_terms_by_ωB97M-V_kJ_per_mol": 66.2, "centre": "Ge2", "centre's_charge": 0.16, "centre's_neighbours": [{"atoms": "Ge2–H4", "group": "H, which leaves", "length_ang": 1.652, "bond_order": 0.65, "charge": 0.06}, {"atoms": "Ge2–Ge1", "group": "GeH₃", "length_ang": 2.437, "bond_order": 0.99, "charge": 0.28, "angle_from_the_leaving_atom": 107}, {"atoms": "Ge2–Ge3", "group": "GeH₃", "length_ang": 2.435, "bond_order": 0.99, "charge": 0.27, "angle_from_the_leaving_atom": 110}, {"atoms": "Ge2–O5", "group": "O(Cl)", "length_ang": 2.937, "bond_order": 0.13, "charge": -0.69, "hydrogen_bonds_accepted": 2, "angle_from_the_leaving_atom": 7}, {"atoms": "Ge2–H13", "group": "H", "length_ang": 1.549, "bond_order": 0.96, "charge": -0.07, "angle_from_the_leaving_atom": 106}], "other_changing_bonds": [{"atoms": "H4–O5", "length_ang": 1.313, "bond_order": 0.3}, {"atoms": "O5–Cl6", "length_ang": 2.003, "bond_order": 0.67}]}, {"point": "the products' complex", "molecules": "Ge₃H₈O + Cl⁻ + 3 H₂O", "free_energy_at_25_C_kJ_per_mol": {"ωB97M-V": -314.3, "PBE0-D3(BJ)": -311.2, "r²SCAN-D4": -312.5, "LC-ωPBE-D3(BJ)": -312.0, "ωB97M-V in C-PCM": -313.1}, "energy_without_thermal_terms_by_ωB97M-V_kJ_per_mol": -392.4, "centre": "Ge2", "centre's_charge": 0.57, "centre's_neighbours": [{"atoms": "Ge2–H4", "group": "H(O), which leaves", "length_ang": 2.383, "bond_order": 0, "charge": 0.36}, {"atoms": "Ge2–Ge1", "group": "GeH₃", "length_ang": 2.442, "bond_order": 0.96, "charge": 0.26}, {"atoms": "Ge2–Ge3", "group": "GeH₃", "length_ang": 2.444, "bond_order": 0.96, "charge": 0.24}, {"atoms": "Ge2–O5", "group": "OH", "length_ang": 1.84, "bond_order": 0.73, "charge": -0.86, "hydrogen_bonds_accepted": 1}, {"atoms": "Ge2–H13", "group": "H", "length_ang": 1.544, "bond_order": 0.94, "charge": -0.09}], "imaginary_modes_counted_as_real_per_cm": ["2i"]}], "barrier": {"at_25_C_kJ_per_mol": {"ωB97M-V": 128.7, "PBE0-D3(BJ)": 101.3, "r²SCAN-D4": 75.6, "LC-ωPBE-D3(BJ)": 152.3, "ωB97M-V in C-PCM": 136.4}, "range_over_the_methods_kJ_per_mol": 76.7, "that_range_as_percent_of_ωB97M-V's_barrier": 60, "by_ωB97M-V_it_runs": "from the separate reactants to saddle 1", "its_parts_by_ωB97M-V_kJ_per_mol": {"energy_in_a_vacuum": 63.9, "the_continuum": 2.3, "zero_point_energy": 3.8, "thermal_enthalpy": -2.1, "minus_T_times_entropy": 60.9}, "the_same_rise_by_the_structures'_B3LYP-D4_kJ_per_mol": 92.0}, "rates": [{"celsius": 25, "barrier_by_ωB97M-V_kJ_per_mol": 128.7, "log10_of_the_rate_per_second_with_1_mol_per_L_of_etchant": {"ωB97M-V": -9.8, "PBE0-D3(BJ)": -4.9, "r²SCAN-D4": -0.5, "LC-ωPBE-D3(BJ)": -13.9, "ωB97M-V in C-PCM": -11.1}, "log10_of_the_dilute_rate_constant_from_the_separate_reactants_by_ωB97M-V_L_per_mol_s": -9.8}, {"celsius": 80, "barrier_by_ωB97M-V_kJ_per_mol": 139.4, "log10_of_the_rate_per_second_with_1_mol_per_L_of_etchant": {"ωB97M-V": -7.8, "PBE0-D3(BJ)": -3.7, "r²SCAN-D4": 0.1, "LC-ωPBE-D3(BJ)": -11.2, "ωB97M-V in C-PCM": -8.9}}], "net_reaction": {"about": "That bond's reaction with the neutral reagent, between separate molecules in the continuum with no explicit water, each at 1 mol/L but for water, which is pure. The path's own products may differ from these, as by taking up water. Against eight measured equilibria, ωB97M-V's net reactions are 28 kJ/mol (109%) too favourable for the four in which HF replaces a borate's OH, and 6 (47%) off on average for the rest.", "smiles": "OCl + [GeH3][GeH2][GeH3] >> Cl + [OH][GeH]([GeH3])[GeH3]", "free_energy_at_25_C_kJ_per_mol": {"ωB97M-V": -266.3, "PBE0-D3(BJ)": -263.2, "r²SCAN-D4": -266.4, "LC-ωPBE-D3(BJ)": -270.6, "CCSD(T)": -270.2, "ωB97M-V in C-PCM": -260.5}, "energy_without_thermal_terms_by_ωB97M-V_kJ_per_mol": -272.4}, "starts_in_the_search": 8393, "doubts": ["Some of these results are doubtful; see the notes after them."], "series": ["Ge–H, with H or GeH₃ on the centre, in which what changes is the number of GeH₃ groups on the centre", "MH–H with two M′H₃ groups, in which what changes is the elements M and M′", "GeH(GeH₃)₂–H with each etchant"], "structures_ang": {"the separate cluster": ["Ge 0.078 -1.775 1.013", "Ge -0.942 0.286 0.205", "Ge 0.616 1.564 -1.163", "H 1.325 -1.458 1.865", "H -0.905 -2.591 1.881", "H 0.518 -2.656 -0.175", "H -2.202 -0.053 -0.624", "H -1.400 1.145 1.406", "H -0.028 2.865 -1.689", "H 1.074 0.728 -2.376", "H 1.867 1.945 -0.344"], "the reactants' complex": ["Ge 2.131 -1.231 0.785", "Ge 0.311 -0.077 1.918", "Ge -1.824 -1.206 1.608", "H 0.217 1.388 1.435", "O -0.091 1.051 -2.053", "Cl -0.275 1.826 -3.558", "O -0.606 -1.530 -2.456", "O -2.095 1.928 -0.526", "O 2.093 2.088 -0.929", "H 3.477 -0.514 1.026", "H 2.253 -2.669 1.335", "H 1.888 -1.315 -0.732", "H 0.621 -0.028 3.433", "H -1.789 -2.586 2.300", "H -2.982 -0.391 2.223", "H -2.142 -1.431 0.117", "H -0.910 -1.856 -1.596", "H -0.408 -0.562 -2.296", "H -1.338 1.596 -1.090", "H -1.762 1.861 0.381", "H 1.957 1.967 0.022", "H 1.274 1.691 -1.345"], "saddle 1": ["Ge 0.200 1.681 2.726", "Ge -0.202 -0.486 1.687", "Ge -2.270 -0.523 0.403", "H 1.089 -0.784 0.699", "O 1.944 -0.779 -0.298", "Cl 3.433 -0.877 -1.634", "O -0.331 0.261 -3.197", "O 1.079 1.611 -1.170", "O 0.291 -2.169 -1.908", "H -0.861 1.967 3.810", "H 0.114 2.792 1.659", "H 1.596 1.738 3.380", "H -0.187 -1.620 2.742", "H -3.475 -0.331 1.350", "H -2.274 0.619 -0.630", "H -2.448 -1.864 -0.339", "H 0.107 0.836 -2.530", "H -0.190 -0.641 -2.829", "H 0.510 1.953 -0.465", "H 1.427 0.740 -0.815", "H 0.909 -1.690 -1.280", "H -0.462 -2.434 -1.359"], "the products' complex": ["Ge -1.009 -3.236 0.883", "Ge -0.330 -0.997 1.584", "Ge -2.060 0.699 1.260", "H 1.043 -0.666 -0.336", "O 1.170 -0.518 0.632", "Cl 0.847 -0.780 -2.486", "O -0.316 2.087 -1.883", "O 3.273 1.234 -1.842", "O 1.550 2.193 0.232", "H 0.202 -4.192 0.864", "H -2.067 -3.792 1.859", "H -1.623 -3.188 -0.530", "H 0.204 -0.981 3.033", "H -2.555 0.688 -0.201", "H -3.262 0.394 2.179", "H -1.530 2.109 1.590", "H -0.024 1.174 -2.120", "H -1.221 1.972 -1.553", "H 2.813 1.673 -1.094", "H 2.614 0.570 -2.139", "H 1.434 1.254 0.513", "H 0.848 2.302 -0.447"]}, "notes_on_the_results": {"doubts": ["The structures' own method gives a barrier 37 kJ/mol lower, so ωB97M-V's own saddle may lie elsewhere."]}, "run_times": ["search by a learned potential (OrbMol-v2) plus a model of solvation, 4 runs (11 to 22 atoms): 18 to 913 s each on 16 vCPUs (AMD EPYC).", "convergence of saddles, with the descents to their ends, by B3LYP-D4 in C-PCM water, in PySCF (22 atoms): 982 s on 8 vCPUs (AMD EPYC).", "relaxation of the lowest candidates by B3LYP-D4 in C-PCM water, in PySCF, 2 runs (22 atoms): 438 to 517 s each on 8 vCPUs (AMD EPYC).", "vibrations by B3LYP-D4 in C-PCM water, in PySCF, 4 runs (12 to 22 atoms): 214 to 907 s each on 16 vCPUs (AMD EPYC, Intel Xeon).", "relaxation of the lowest candidates by B3LYP-D4 in C-PCM water, in PySCF, 5 runs (2 to 12 atoms): 16 to 142 s each on 4 vCPUs (AMD EPYC, Intel Xeon).", "vibrations by B3LYP-D4 in C-PCM water, in PySCF, 4 runs (2 to 11 atoms): 7 to 227 s each on 4 vCPUs (AMD EPYC).", "search by a learned potential (OrbMol-v2) plus a model of solvation, 2 runs (2 to 3 atoms): 9 to 51 s each on 4 vCPUs (AMD EPYC).", "def2-TZVPD single points in PySCF, in four functionals in SMD water, and in ωB97M-V also in C-PCM and a vacuum, 8 runs (2 to 22 atoms): 9 to 1,151 s each on 4 vCPUs (AMD EPYC, Intel Xeon)."]}